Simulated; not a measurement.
{"formula": "Rb2MnSe3", "space_group": "Cmcm", "property": "band gap", "method": {"name": "HSE06, without phonons or spin–orbit coupling", "program": "dft", "known_error": "In our tests HSE06 and r²SCAN disagreed on which magnets are half-metals, as on Co₂MnSi and Co₂FeSi, and we have no test of one spin's gap against measurement."}, "notes": ["HSE06 exaggerates a metal's splitting of the spins, and can make a half-metal of one that really has no such gap, or no moments.", "The calculation keeps the crystal's symmetry, so it could miss a gap that needs orbitals or charges to order, or atoms to pair.", "The remaining notes are on the crystal's structure and ground state.", "r²SCAN+rVV10 can give a metal moments that are too large, or that the real one lacks, and can choose the wrong order."], "caution": "The crystal's structure or ground state is in some doubt; see the notes after the results.", "values": {"band_gap_eV": 0.0, "gap_of_one_spin_eV": 2.45}, "structure": {"cell": {"a": 12.313, "b": 9.064, "c": 6.514}, "sites": [["Rb", "8g", 0.1493, 0.1631, 0.25], ["Mn", "4c", 0, 0.5731, 0.25], ["Se", "4c", 0, 0.8352, 0.25], ["Se", "8e", 0.3639, 0, 0]], "relaxed_in": "r²SCAN+rVV10", "starting_structure": "a calculated one from the Alexandria database"}, "ground_state": {"method": "r²SCAN+rVV10", "program": "dft", "energy_above_hull_meV_per_atom": 74, "band_gap_eV": 0.0, "magnetic_order": "ferromagnetic", "kind_of_order_is_decided_in_this_method": false}, "notes_on_the_results": {"notes": ["The bands touch, cross or nearly do, so any gap is under 0.05 eV.", "The band edges aren't followed once the gap has closed, so how far the bands overlap or have crossed is unknown.", "It is a half-metal in HSE06: the minority spin has a gap of 2.45 eV, with the Fermi level about 0.3 eV above the gap's lower edge.", "In r²SCAN+rVV10 it is a half-metal too.", "The remaining notes are on the crystal's structure and ground state.", "The magnetic order is undecided, since the lowest states are too close to rank with confidence.", "The ground state's bands, in r²SCAN+rVV10, touch or overlap only slightly, and that functional can close a real gap."]}, "run_times": {"this_property": ["HSE06 single point with band energies, 3 runs (12 atoms, 36 k-points, spin-polarised): from 66 s (bands at 15 k-points) to 94 s (bands at 14 k-points) on 16 vCPUs, summing to 4.0 min.", "HSE06 single point with band energies (12 atoms, 36 k-points, bands at 15 k-points, spin-polarised): 83 s on 32 vCPUs (Intel Xeon).", "PBEsol+U single point, 2 runs (12 atoms, 8 k-points, spin-polarised): 6 to 8 s each on 4 vCPUs (AMD EPYC).", "PBEsol+U search for the lowest filling of the orbitals (12 atoms, 8 k-points, spin-polarised, light settings): 9 s on 4 vCPUs (AMD EPYC).", "Together these used 1.8 vCPU-hours."]}}